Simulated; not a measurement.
{"material": "amorphous SiO₂/largely crystalline HfO₂ with an oxide layer of 50% V and 50% W", "family": "dipole layers between amorphous silica and largely crystalline hafnia", "design": {"dopant": "V", "codopant": "W", "share": 50}, "added_cations_1e14_per_cm2": {"V": 3.63, "W": 3.63}, "method": "Learned potentials made this structure. NEP89 quenched the two films, and PET-MAD relaxed them, and then, with every mass set to 25 u, melted the middle of the stack at 5000 K, held it at 3200 K for 4.5 ps, cooled it to 1400 K in 9 ps and then to 100 K, and relaxed it. r²SCAN at 500 eV (PAW, Γ point, dipole correction) then relaxed it for up to 12 steps, towards 0.12 eV/Å. Atoms tagged 0 stayed where the potentials put them, and those tagged 2 moved as one body. The undoped stacks' and crystalline oxides' values were calculated beforehand in the DFT code, with the same PAW files. A threshold shift is the vacuum step of a blank, which is the same stack with a layer of HfO₂, less this stack's. Each film's order is measured by the strongest Bragg peak of its outermost 12 cations, which is 1 in a perfect crystal. With only that many atoms, even a glass has a sizeable peak by chance. They are mostly atoms that are held during the melt, so either film can be less ordered nearer the layer. A cell counts only if a chain of bonds to oxygen joins the silica to the hafnia. By our own rule, a bond is within 1.25 times the sum of two covalent radii, or 3.1 Å for Ag, Cd, Hg, Tl, Pb, Bi and Po. This test wasn't applied to the blank's cells, or to those of the check against measurements.", "check_against_measurements": "This method missed its check: for six elements, differences between mean shifts were 0.32 V off, where 0.25 was allowed and predicting no change gives 0.44. That supports a large change's direction, and not its size. The other quantities are unchecked. No measured shift was compared for V. No measured shift was compared for W.", "limits": "There is no silicon channel, gate metal or fixed charge, and the layer was put at the interface by hand. The potentials have no explicit long-range electrostatics. PET-MAD's energies favour large dipoles more than r²SCAN's do, so it probably exaggerates differences between layers. The slab's free faces can set its gap. The melt's height is fixed by an assumed volume for each oxide, which the added thickness mostly repeats.", "zero_of_the_shifts": "The blank only adds HfO₂ to HfO₂, which should shift nothing, yet its vacuum step lies 0.26 ± 0.05 V from that of the stack with no layer, for an unknown cause. So the zero of these shifts is unsure by about that much, and those from the blank were mostly more negative than the measured ones. This layer's mean shift is negative from the blank and positive from the stack with no layer, so the calculation doesn't show which way it moves a threshold.", "threshold_shift_of_all_cells_V": {"mean": -0.227, "standard_error": 0.069, "cells": 107, "mean_from_the_stack_with_no_layer": 0.031}, "r2SCAN": {"vacuum_step_hafnia_less_silica_eV": -1.395, "slab_gap_eV": 2.068, "highest_filled_state_shares": {"O": 0.94, "Si": 0.0, "Hf": 0.05, "V": 0.0, "W": 0.01}, "lowest_empty_state_shares": {"O": 0.24, "Si": 0.02, "Hf": 0.01, "V": 0.72, "W": 0.02}, "threshold_shift_V": -0.198, "largest_force_left_eV_per_angstrom": 0.113, "dopants": {"V": {"effective_coordination_number": 4.06, "oxygen_bond_angstrom": 1.74, "share_of_its_oxygens_on_Si": 0.5, "share_of_its_oxygens_on_Hf": 0.38}, "W": {"effective_coordination_number": 4.12, "oxygen_bond_angstrom": 1.81, "share_of_its_oxygens_on_Si": 0.19, "share_of_its_oxygens_on_Hf": 0.5}}, "strongest_Bragg_peak_of_the_outermost": {"Hf": 1.0, "Si": 0.46}, "fewest_bonds_to_cut_to_part_the_films": 4, "Si_O_Si_bridges": 42, "oxygens_on_one_Si": 12, "O_O_bonds": 0}, "structure_from_the_learned_potentials": {"cell_angstrom": [10.5, 10.5, 30.0], "elements": "O O O Si O Si O Si O O O Si Si O Si O Si O O Si O O O Si Si O O O Si Si O Si O Si O Si O Si O Si O O Si O Si O O O O Si O O O O O O O O O O Si O Si O Si O O O O O Si O O O O O Hf O Hf Hf Hf Hf O O O O Hf O O Hf O O Hf O O Hf O O Hf O O O Hf O O O O Hf O Hf Hf O O O Hf O Hf O Hf O Hf O O Hf O O O O O O O O O O Hf Hf O Hf O Hf O O Hf O O V O V O O O O O O O O O O O V O O V O W W W W O O O O O O", "tags": "000101100101110000010110110111000110101010011011010010101100001101010001111121112211212122222212221121112121221222111212111222212112112122122112111111111111111111111111111111", "positions_angstrom": [[5.747, 2.725, 7.458], [1.735, 3.892, 5.49], [0.318, 4.396, 7.636], [6.387, 2.945, 8.917], [6.294, 5.914, 7.319], [5.643, 10.324, 13.618], [1.258, 3.709, 9.988], [0.259, 4.372, 6.009], [9.318, 0.576, 5.228], [8.184, 5.155, 11.947], [5.131, 6.697, 5.223], [0.072, 8.468, 11.504], [0.628, 4.947, 9.13], [1.98, 1.136, 10.809], [8.843, 1.992, 5.888], [10.344, 5.91, 5.606], [7.461, 5.685, 8.421], [9.013, 8.357, 5.868], [1.593, 8.544, 7.592], [6.317, 9.187, 11.078], [6.5, 4.325, 5.268], [5.599, 8.975, 9.651], [10.364, 10.054, 11.828], [5.953, 2.95, 5.87], [1.675, 7.834, 9.045], [5.554, 10.343, 12.002], [3.918, 0.04, 8.455], [9.877, 5.464, 10.015], [8.714, 6.21, 10.865], [4.24, 8.96, 8.812], [9.634, 3.344, 5.398], [9.035, 6.769, 6.07], [1.346, 0.962, 8.261], [1.729, 2.728, 11.176], [3.518, 3.044, 16.378], [6.416, 5.857, 5.689], [0.456, 8.364, 9.941], [2.049, 9.017, 6.11], [7.062, 1.66, 9.606], [10.226, 0.905, 8.291], [7.478, 6.48, 9.828], [4.352, 7.884, 7.562], [3.193, 3.701, 6.218], [1.64, 6.213, 8.969], [7.182, 4.721, 13.104], [0.735, 9.336, 5.252], [3.043, 8.36, 9.734], [4.397, 5.632, 11.255], [9.304, 1.963, 7.457], [8.179, 0.932, 10.53], [8.743, 6.346, 7.643], [9.842, 10.011, 7.565], [8.108, 2.574, 18.68], [4.4, 3.028, 5.305], [7.758, 9.888, 10.734], [3.531, 5.275, 6.699], [5.167, 3.465, 9.847], [9.276, 7.513, 11.652], [7.236, 1.981, 5.553], [2.794, 10.474, 6.217], [9.833, 9.723, 5.964], [7.792, 6.409, 5.115], [1.04, 0.655, 12.095], [0.627, 2.256, 12.349], [3.943, 6.858, 6.325], [9.626, 1.056, 9.799], [7.516, 4.09, 8.738], [6.378, 7.845, 11.955], [2.828, 7.73, 5.512], [3.059, 2.506, 7.34], [2.815, 0.906, 7.57], [8.162, 1.682, 12.023], [8.248, 5.245, 19.73], [2.591, 5.439, 20.326], [5.999, 3.565, 17.423], [1.712, 4.679, 17.636], [0.442, 5.551, 24.455], [4.037, 7.947, 12.916], [7.287, 1.622, 20.69], [0.083, 1.377, 20.775], [2.193, 8.215, 23.35], [7.441, 5.552, 24.455], [0.283, 2.31, 18.926], [9.555, 0.862, 14.149], [7.442, 6.804, 22.871], [5.869, 0.2, 21.254], [9.191, 8.215, 23.353], [3.544, 10.335, 20.059], [7.439, 4.08, 23.067], [5.688, 2.964, 23.357], [0.44, 9.33, 23.067], [9.19, 4.404, 24.882], [7.442, 0.299, 24.461], [7.439, 1.553, 22.879], [5.728, 1.189, 19.109], [0.441, 0.298, 24.461], [5.696, 9.652, 24.882], [2.191, 4.402, 24.885], [2.253, 8.966, 19.266], [0.701, 10.143, 19.924], [7.444, 9.332, 23.064], [5.627, 8.084, 21.254], [7.268, 6.676, 20.678], [0.391, 2.332, 16.308], [5.686, 1.596, 24.833], [9.303, 7.717, 21.075], [2.189, 6.844, 24.823], [0.605, 6.571, 20.765], [5.691, 6.847, 24.825], [3.94, 5.551, 24.453], [1.736, 3.814, 19.534], [3.938, 4.078, 23.065], [9.189, 9.65, 24.885], [9.193, 1.594, 24.833], [9.424, 9.05, 19.371], [0.568, 7.706, 19.095], [4.172, 9.304, 16.194], [2.188, 1.592, 24.836], [7.531, 4.792, 17.986], [5.688, 4.406, 24.879], [4.206, 1.588, 20.737], [5.686, 5.516, 20.971], [8.83, 0.219, 20.482], [2.189, 2.961, 23.36], [0.441, 6.803, 22.87], [3.941, 6.804, 22.87], [2.194, 9.649, 24.88], [7.37, 8.568, 19.525], [9.193, 6.845, 24.827], [0.201, 4.747, 20.271], [2.096, 2.454, 21.108], [0.441, 1.551, 22.878], [2.21, 7.889, 21.226], [5.73, 2.831, 21.259], [9.189, 2.963, 23.359], [4.111, 6.623, 20.811], [3.938, 1.552, 22.878], [5.694, 8.215, 23.351], [9.368, 0.186, 17.836], [3.943, 0.299, 24.46], [3.946, 9.331, 23.066], [9.081, 2.617, 21.289], [5.481, 9.478, 19.673], [0.441, 4.078, 23.068], [3.59, 2.69, 19.015], [7.15, 7.67, 17.54], [5.944, 3.803, 12.565], [4.619, 4.084, 11.399], [6.527, 1.108, 14.137], [3.076, 3.346, 11.836], [4.796, 0.732, 16.709], [9.382, 4.417, 17.031], [1.275, 7.973, 12.503], [0.827, 4.878, 14.85], [8.772, 8.192, 17.581], [4.056, 7.926, 19.256], [4.909, 7.538, 15.233], [8.292, 1.993, 16.013], [2.443, 8.398, 15.012], [5.66, 7.514, 13.703], [6.527, 9.046, 14.142], [4.219, 10.222, 14.35], [2.573, 8.766, 13.437], [8.117, 3.71, 14.025], [8.189, 1.839, 13.89], [0.559, 4.152, 16.367], [9.32, 1.887, 17.506], [4.645, 2.352, 17.477], [6.422, 6.461, 18.672], [7.415, 6.319, 16.53], [2.683, 9.45, 17.422], [6.541, 5.984, 13.874], [5.85, 8.918, 17.407], [1.992, 10.434, 13.174]]}, "structure_after_r2SCAN": {"cell_angstrom": [10.5, 10.5, 30.0], "elements": "O O O Si O Si O Si O O O Si Si O Si O Si O O Si O O O Si Si O O O Si Si O Si O Si O Si O Si O Si O O Si O Si O O O O Si O O O O O O O O O O Si O Si O Si O O O O O Si O O O O O Hf O Hf Hf Hf Hf O O O O Hf O O Hf O O Hf O O Hf O O Hf O O O Hf O O O O Hf O Hf Hf O O O Hf O Hf O Hf O Hf O O Hf O O O O O O O O O O Hf Hf O Hf O Hf O O Hf O O V O V O O O O O O O O O O O V O O V O W W W W O O O O O O", "tags": "000101100101110000010110110111000110101010011011010010101100001101010001111121112211212122222212221121112121221222111212111222212112112122122112111111111111111111111111111111", "positions_angstrom": [[5.747, 2.725, 7.458], [1.735, 3.892, 5.49], [0.318, 4.396, 7.636], [6.398, 2.935, 8.917], [6.294, 5.914, 7.319], [5.67, 10.259, 13.635], [1.258, 3.719, 9.99], [0.259, 4.372, 6.009], [9.318, 0.576, 5.228], [8.193, 5.13, 11.923], [5.131, 6.697, 5.223], [0.079, 8.464, 11.487], [0.631, 4.952, 9.127], [2.032, 1.169, 10.763], [8.843, 1.992, 5.888], [10.344, 5.91, 5.606], [7.461, 5.685, 8.421], [9.013, 8.357, 5.868], [1.593, 8.544, 7.592], [6.331, 9.169, 11.075], [6.5, 4.325, 5.268], [5.601, 8.969, 9.652], [10.408, 10.055, 11.8], [5.953, 2.95, 5.87], [1.68, 7.832, 9.041], [5.57, 10.298, 12.019], [3.918, 0.04, 8.455], [9.879, 5.474, 10.003], [8.717, 6.21, 10.862], [4.242, 8.961, 8.811], [9.634, 3.344, 5.398], [9.035, 6.769, 6.07], [1.346, 0.962, 8.261], [1.757, 2.747, 11.172], [3.397, 2.971, 16.426], [6.416, 5.857, 5.689], [0.45, 8.354, 9.922], [2.049, 9.017, 6.11], [7.078, 1.651, 9.601], [10.226, 0.905, 8.291], [7.482, 6.486, 9.824], [4.352, 7.884, 7.562], [3.193, 3.701, 6.218], [1.651, 6.211, 8.961], [7.219, 4.666, 13.092], [0.735, 9.336, 5.252], [3.045, 8.36, 9.732], [4.544, 5.626, 11.279], [9.304, 1.963, 7.457], [8.187, 0.925, 10.545], [8.743, 6.346, 7.643], [9.842, 10.011, 7.565], [7.973, 2.464, 18.685], [4.4, 3.028, 5.305], [7.769, 9.873, 10.721], [3.531, 5.275, 6.699], [5.175, 3.435, 9.858], [9.284, 7.509, 11.654], [7.236, 1.981, 5.553], [2.794, 10.474, 6.217], [9.833, 9.723, 5.964], [7.792, 6.409, 5.115], [1.101, 0.646, 12.041], [0.675, 2.234, 12.341], [3.943, 6.858, 6.325], [9.631, 1.052, 9.8], [7.516, 4.09, 8.738], [6.397, 7.819, 11.951], [2.828, 7.73, 5.512], [3.059, 2.506, 7.34], [2.815, 0.906, 7.57], [8.171, 1.642, 12.043], [8.081, 5.128, 19.787], [2.417, 5.32, 20.385], [5.86, 3.468, 17.487], [1.576, 4.617, 17.692], [0.256, 5.42, 24.49], [4.052, 7.882, 12.88], [7.113, 1.502, 20.716], [-0.089, 1.27, 20.813], [2.007, 8.085, 23.385], [7.254, 5.421, 24.49], [0.136, 2.204, 18.944], [9.579, 0.809, 14.136], [7.256, 6.673, 22.906], [5.681, 0.082, 21.282], [9.005, 8.084, 23.388], [3.368, 10.217, 20.076], [7.253, 3.949, 23.102], [5.502, 2.833, 23.392], [0.254, 9.199, 23.102], [9.003, 4.273, 24.917], [7.256, 0.168, 24.496], [7.253, 1.422, 22.914], [5.565, 1.068, 19.142], [0.255, 0.168, 24.496], [5.51, 9.521, 24.918], [2.005, 4.271, 24.92], [2.084, 8.855, 19.274], [0.53, 10.046, 19.935], [7.258, 9.202, 23.099], [5.445, 7.971, 21.284], [7.088, 6.556, 20.72], [0.287, 2.325, 16.341], [5.5, 1.465, 24.868], [9.127, 7.606, 21.108], [2.003, 6.713, 24.858], [0.432, 6.457, 20.799], [5.505, 6.716, 24.86], [3.754, 5.421, 24.488], [1.585, 3.714, 19.571], [3.751, 3.948, 23.1], [9.003, 9.52, 24.92], [9.006, 1.463, 24.868], [9.254, 8.944, 19.41], [0.396, 7.592, 19.129], [4.056, 9.237, 16.192], [2.002, 1.461, 24.871], [7.378, 4.699, 18.031], [5.502, 4.275, 24.914], [4.03, 1.456, 20.779], [5.503, 5.403, 21.011], [8.657, 0.107, 20.512], [2.003, 2.83, 23.395], [0.254, 6.672, 22.905], [3.755, 6.673, 22.905], [2.007, 9.519, 24.915], [7.195, 8.458, 19.55], [9.007, 6.714, 24.862], [0.04, 4.63, 20.293], [1.909, 2.336, 21.141], [0.255, 1.421, 22.913], [2.031, 7.783, 21.252], [5.552, 2.701, 21.292], [9.003, 2.833, 23.394], [3.932, 6.513, 20.853], [3.752, 1.422, 22.913], [5.508, 8.085, 23.386], [9.243, 0.1, 17.849], [3.757, 0.168, 24.496], [3.759, 9.201, 23.102], [8.905, 2.497, 21.312], [5.3, 9.356, 19.701], [0.255, 3.948, 23.103], [3.43, 2.565, 19.051], [6.988, 7.575, 17.583], [5.982, 3.734, 12.557], [4.664, 4.065, 11.41], [6.548, 1.045, 14.144], [3.085, 3.403, 11.84], [4.653, 0.647, 16.734], [9.237, 4.39, 17.097], [1.296, 7.95, 12.459], [0.712, 4.908, 14.928], [8.609, 8.104, 17.62], [3.878, 7.802, 19.288], [4.896, 7.495, 15.19], [8.245, 1.934, 15.993], [2.409, 8.384, 14.958], [5.684, 7.448, 13.688], [6.555, 8.979, 14.142], [4.24, 10.148, 14.347], [2.608, 8.722, 13.378], [8.172, 3.674, 14.002], [8.212, 1.79, 13.93], [0.409, 4.14, 16.418], [9.221, 1.805, 17.544], [4.501, 2.258, 17.525], [6.263, 6.357, 18.711], [7.234, 6.228, 16.571], [2.566, 9.33, 17.435], [6.56, 5.914, 13.871], [5.677, 8.802, 17.445], [2.094, 10.405, 13.068]]}, "notes_on_the_results": {"note": "This is one small cell. Its step scatters from cell to cell by 0.6 to 1.2 V, depending on the layer, so only the mean of many is a prediction. A state's shares are as the DFT code divides it among the atoms, and another division would give other shares. In 26 of the 107 cells in the mean, cutting 3 bonds or fewer would part the two films. The other 81 have a mean shift of −0.27 ± 0.08 V."}, "run_times": ["melt and quench of 2 cells with the learned potential PET-MAD, 64 runs (174 atoms): 2,150 to 5,982 s each on 4 vCPUs (AMD EPYC, Intel Xeon).", "r²SCAN relaxation, 128 runs (174 atoms): 134 to 1,128 s each on 16 vCPUs (AMD EPYC, Intel Xeon).", "HSE06 single point (174 atoms): 727 s on 16 vCPUs (AMD EPYC)."]}